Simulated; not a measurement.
{"formula": "Ba3Pd3In", "space_group": "Cmcm", "property": "Bader charges", "method": {"name": "r²SCAN, with Bader's analysis of the density", "program": "our DFT code", "known_error": "In our tests on over 100 crystals, our DFT code's and VASP's mean charges of an element differed by 0.01 e in the median, and by about 0.3 e at most, in perchlorates, where our DFT code's match a calculation with all the electrons."}, "notes": ["Sites are numbered by element in the order of the structure's list, and are given only where an element's atoms differ by 0.05 e or more.", "A Bader charge is not an oxidation state: in a salt it's usually smaller, and in an alloy it also counts how the atoms share the space.", "Our own script averages the atoms' charges, and gives any maximum of the density on a bond between two like atoms of a non-metal or metalloid to those atoms.", "Electrons between the atoms, as in an electride, count as an atom's unless the density has a maximum there."], "values": {"mean_charges_e": {"Ba": 1.13, "Pd": -1.06, "In": -0.19}, "charges_of_unlike_sites_e": {"Pd1": -1.21, "Pd2": -0.99}, "mean_basin_volumes_Å3": {"Ba": 29.5, "Pd": 29.2, "In": 29.4}}, "structure": {"cell": {"a": 4.603, "b": 11.81, "c": 15.117}, "sites": [["Ba", "4c", 0, 0.0056, 0.25], ["Ba", "8f", 0, 0.2833, 0.106], ["Pd", "4c", 0, 0.6923, 0.25], ["Pd", "8f", 0, 0.4307, 0.585], ["In", "4a", 0, 0, 0]], "relaxed_in": "r²SCAN", "starting_structure": "a calculated one from the Alexandria database"}, "ground_state": {"method": "r²SCAN", "program": "our DFT code", "energy_above_hull_meV_per_atom": 36, "magnetic_order": "none"}, "run_times": {"this_property": ["Our DFT code, r²SCAN single point with Bader charges (14 atoms, 288 k-points): 21 s on 16 vCPUs (AMD EPYC)."]}}